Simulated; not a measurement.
{"formula": "CdGaCrO4", "space_group": "Imma", "property": "orbital make-up of the electronic states", "method": {"name": "r²SCAN+U (U = 1 eV on Cr), with Löwdin's projections of the states", "program": "our DFT code", "known_error": "In our tests on eleven compounds of Cr to Ni, VASP's U, which acts on other orbitals than our DFT code's, gave the d states 1 to 9 points more of the valence edge, in one made the lowest empty state another band's, and moved the d states' centre up by up to 0.4 eV and the anion's p down by up to 0.6 in the five where those were compared, while another choice of orbitals often changes a share by 10 to 60% of itself."}, "notes": ["Our DFT code projects the states on free atoms' orbitals, made orthogonal by Löwdin's method, and our own script averages over energy, so counts and shares are approximate.", "A shell's centre is the mean energy of the middle 80% of its filled states, over all its element's atoms, and its marks are the means around their 10% and 90% points. Its count includes its share of the bonds, so a formally empty shell has one too.", "What a shell has below the lowest energy that is counted, as in the 2s bands of N, O and F, is left out, so its count can be short.", "In our tests against measurement (in arXiv:1505.05245 and arXiv:2007.11150), r²SCAN put the d states of Zn and Cd 1.6 to 3.2 eV too high.", "Energies are from the valence-band top, and states are counted down to −12 eV, or −17 for Cd 4d and Ga 4s. A shell may have gaps between its marks, so its centre is a mean and needn't be a level. Weight in a distant band can pull a mark far out, and the centre too.", "The U lowers the filled states of the shell that it acts on and raises the empty ones, so these figures depend on its size.", "The shares of the highest filled and the lowest empty state are means over any states that are degenerate with them. Those within 0.3 eV can differ, since a flatter band nearby can outweigh that state.", "The remaining notes are on the crystal's structure and ground state.", "In our tests on oxides, the gap in r²SCAN with a U missed measured ones by 0.5 eV on average, and was about as often too wide as too narrow.", "r²SCAN+U can choose the wrong magnetic order, or give one to a crystal that really has none."], "caution": "Some of these results are doubtful; see the notes after them.", "structure": {"cell": {"a": 6.067, "b": 6.119, "c": 8.627}, "sites": [["Cd", "4e", 0, 0.25, 0.6262], ["Ga", "4c", 0.25, 0.25, 0.25], ["Cr", "4a", 0, 0, 0], ["O", "8h", 0, 0.037, 0.2323], ["O", "8i", 0.2138, 0.25, 0.0193]], "relaxed_in": "r²SCAN+U (U = 1 eV on Cr)", "starting_structure": "a calculated one from the Alexandria database"}, "values": {"filled_shells": {"Cd 4d": {"electrons_per_atom": 9.9, "centre_eV": -6.91, "lower_mark_eV": -7.5, "upper_mark_eV": -4.4}, "Ga 4s": {"electrons_per_atom": 0.5, "centre_eV": -5.99, "lower_mark_eV": -7.5, "upper_mark_eV": -2.7}, "Ga 4p": {"electrons_per_atom": 0.7, "centre_eV": -4.22, "lower_mark_eV": -6.4, "upper_mark_eV": -2.0}, "Cr 3d": {"electrons_per_atom": 4.1, "centre_eV": -1.84, "lower_mark_eV": -5.0, "upper_mark_eV": -0.2}, "O 2p": {"electrons_per_atom": 5.1, "centre_eV": -3.1, "lower_mark_eV": -6.0, "upper_mark_eV": -1.2}}, "shares_within_0.3_eV_of_the_valence_band_top_percent": {"Cr 3d": 58, "O 2p": 35, "Cd 4d": 2, "Ga 4s": 1, "Ga 4p": 1, "the rest": 4}, "shares_within_0.3_eV_of_the_conduction_band_bottom_percent": {"Ga 4s": 11, "O 2p": 9, "Cr 3d": 2, "Ga 4p": 1, "the rest": 76}, "shares_of_the_highest_filled_state_percent": {"Cr 3d": 54, "O 2p": 40, "Cd 4d": 2, "the rest": 4}, "shares_of_the_lowest_empty_state_percent": {"Ga 4s": 12, "O 2p": 5, "Cr 3d": 2, "the rest": 81}}, "ground_state": {"method": "r²SCAN+U", "program": "our DFT code", "energy_above_hull_meV_per_atom": 0, "magnetic_order": "antiferromagnetic"}, "notes_on_the_results": {"notes": ["The rest of the states lies in shells that aren't named, such as most elements' outer s, or in no orbital, as between the atoms. At the conduction-band bottom it is so large that the named shells are a poor description. Most metals' empty p shells aren't projected on, so their neighbours' counts and shares take in part of that weight."]}, "run_times": {"this_property": ["Our DFT code, r²SCAN+U single point with density of states (28 atoms, 48 k-points, 567-point k-mesh for the density of states, spin-polarised): 3.3 min on 16 vCPUs (Intel Xeon)."]}}